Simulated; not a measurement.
{"formula": "Pd2Pt3Ge2", "space_group": "C2/m", "property": "optical response and colour of a metal", "method": {"name": "r²SCAN", "program": "dft", "known_error": "In our tests on 21 metals, its reflectance near 633 nm missed the measured one by 4 percentage points in the median, but by 19 to 28 in copper, TiN and AuAl₂, and in an earlier test by 38 in VN."}, "notes": ["The spectrum is that of independent particles, without local fields or spin–orbit coupling. The free electrons' damping isn't calculated, but taken as 0.1 eV. The transitions between bands are smeared by 0.1 eV, and their lifetimes, which would smooth peaks and dips, are left out.", "A reflectance is a flat surface's at normal incidence, and the colour is that of its mirror reflection in daylight. They and ε are means over polarisations. The film is free-standing and has that mean ε, and the sunlight is AM1.5G. The sphere is far smaller than the wavelength, and a value for a range is a mean over photon energy.", "The lowest plasmon is taken as the first energy at which ε₁ rises through zero with an ε₂ under 2, or under 5 if that zero is sharp. The strongest peak of energy loss can lie far higher. Over 8 eV ε₁ often grazes zero, so the plasmon can be many eV wide, and another zero could have counted. Its energy hasn't been tested against measurement."], "structure": {"cell": {"a": 8.905, "b": 3.766, "c": 6.889, "beta": 109.56}, "sites": [["Pd", "4i", 0.3589, 0, 0.207], ["Pt", "2a", 0, 0, 0], ["Pt", "4i", 0.1211, 0, 0.432], ["Ge", "4i", 0.3302, 0, 0.7832]], "relaxed_in": "r²SCAN", "starting_structure": "a calculated one from the Alexandria database"}, "values": {"unscreened_plasma_energy_of_free_electrons_eV": 5.01, "least_unscreened_plasma_energy_over_polarisations_eV": 4.41, "polarisation_of_plasmon_and_onset": "in the direction in which the crystal conducts best", "lowest_plasmon_eV": 16.24, "interband_onset_eV": null, "reflectance_percent": {"450 nm": 46, "550 nm": 50, "633 nm": 53, "650 nm": 54}, "permittivity_at_633_nm": {"ε1": -2.3, "ε2": 16}, "interband_ε2": {"0.5 eV": 58, "0.75 eV": 34, "1 eV": 25, "1.25 eV": 25, "1.5 eV": 21, "2 eV": 16, "3 eV": 12, "5 eV": 7.9}, "plasmonic_quality_−ε1/ε2_at_633_nm": 0.14, "colour_CIELAB": {"L*": 76, "a*": 0, "b*": 4, "C*": 4}, "sunlight_absorbed_by_an_opaque_piece_percent": 41, "daylight_through_a_10_nm_film_percent": 29, "width_of_hyperbolic_range_eV": 0.0, "absorption_of_a_small_sphere_in_water_um2_per_um3": {"400 to 700 nm": 18, "700 to 1350 nm": 5.9}, "mean_interband_ε2_from_800_to_2500_nm": 30}, "ground_state": {"method": "r²SCAN", "program": "dft", "energy_above_hull_meV_per_atom": 91, "magnetic_order": "none"}, "notes_on_the_results": {"notes": ["The free electrons' plasma energy is 5.01 eV (5.6 nearly perpendicular to the bc plane, 4.9 along b and 4.4 at 4° from c). The plasmon is given for light polarised in the direction in which the crystal conducts best. That polarisation's ε₁ first rises through zero at 2.73 eV, but with an ε₂ of 10 that is too damped to count as a plasmon. The lowest zero that is sharp, or has little loss, is the plasmon at 16.24 eV.", "For light polarised in the direction in which the crystal conducts best, the ε₂ of the transitions between bands is already over 1 at 0.3 eV, the lowest energy that is looked at, so no onset is given. A clear window, in which it stays under 1 just above the plasmon, is looked for only where the plasmon lies under 5 eV.", "At 633 nm, depending on the polarisation, the reflectance runs from 49 to 55%, a contrast of 6 points.", "The absorption of a small sphere of it in water has no strong, clear peak between 0.5 and 5 eV, but rises to 53 μm² per μm³ by 5 eV. The sphere's plasmon needs ε₁ near −3.5 and a small ε₂.", "From 2.15 eV to 3.81 eV, ε₁ is negative for one polarisation and positive for another, and that is the widest of several such stretches. But to count as hyperbolic it has to be larger in size than ε₂ in both, and no such range is 0.05 eV wide. Within that stretch it comes nearest at 2.72 eV, where ε is −2.1 + 15i along b and 1.7 + 12i at 33° from c."]}, "run_times": {"this_property": ["r²SCAN single point with independent-particle optics (7 atoms, 576 k-points, 288-point k-mesh for the optics, 119 bands, k·p interpolation between the k-points): 1.8 min on 4 vCPUs (AMD EPYC)."]}}